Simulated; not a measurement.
{"formula": "Tl2FePuO8", "space_group": "P-1", "property": "magnetic ground state among collinear orders", "method": {"name": "r²SCAN", "program": "dft", "known_error": "On compounds of Ce, Yb and the actinides in our tests, it told rightly whether a magnet has a net moment or is an antiferromagnet in 29 of 41, and gave moments to 30 of 43 that have no magnetic order."}, "notes": ["The moments are spins alone, and a site's is that within a sphere whose radius is about 0.4 of its atom's shortest bond.", "A label such as O1 counts that element's sites, in the structure's order.", "The values with spin–orbit coupling rest on a further run, with no atom moved and the spins started along c. All the others leave it out. A small change in an actinide's spin doesn't show that the coupling matters little.", "A partly filled 5f shell has several states in r²SCAN, and a calculation can end in one that is up to 0.1 eV per atom above the lowest, with another gap and another ranking of the magnetic orders.", "The moments on plutonium are the spins alone, without the orbital moment, which opposes the spin and is usually as large or larger. The real moments on plutonium, and their order, may be quite different, or they may vanish.", "r²SCAN puts the filled 5f levels of plutonium too high and the empty ones too low, so the real gap may be much wider than r²SCAN's, as it was by 1.5 to 2 eV in our tests of three dioxides.", "The ground state's two gaps alone don't show whether spin–orbit coupling has inverted the bands.", "With spin–orbit coupling a gap in r²SCAN is usually too narrow, unless the bands are inverted, so it needn't be nearer the real one than the gap without."], "caution": "Some of these results are doubtful; see the notes after them.", "structure": {"cell": {"a": 4.942, "b": 5.05, "c": 6.55, "alpha": 86.9, "beta": 84.73, "gamma": 85.5}, "sites": [["Tl", "2i", 0.4606, 0.4805, 0.7633], ["Fe", "1a", 0, 0, 0], ["Pu", "1b", 0, 0, 0.5], ["O", "2i", 0.191, 0.1365, 0.7724], ["O", "2i", 0.1996, 0.1549, 0.2714], ["O", "2i", 0.2522, 0.7027, 0.0077], ["O", "2i", 0.2709, 0.6656, 0.4908]], "relaxed_in": "r²SCAN", "starting_structure": "a calculated one from the Alexandria database"}, "values": {"magnetic_order": "ferromagnetic", "kind_of_order_is_decided_in_this_method": false, "net_moment_μB_per_formula_unit": 6.0, "magnetisation_T": 0.43, "site_moments_μB": {"Fe": 3.06, "Pu": 1.87, "O1": 0.05, "O2": -0.04, "O3": 0.08}, "with_spin_orbit": {"sizes_of_spin_moments_μB": {"Fe": 3.06, "Pu": 1.73}, "net_spin_moment_μB_per_formula_unit": 5.89}, "without_it_on_the_same_k_points": {"sizes_of_spin_moments_μB": {"Fe": 3.06, "Pu": 1.87}, "net_spin_moment_μB_per_formula_unit": 6.0}, "list_of_orders": [{"order": "spins opposed in none of the Fe–Pu pairs at 3.27 Å, all of the Fe–Fe pairs at 4.94 Å and all at 5.05 Å", "energy_meV_per_magnetic_atom": -0.3}, {"order": "spins opposed in none of the Fe–Pu pairs at 3.27 Å, half of the Fe–Fe pairs at 4.94 Å and half at 5.05 Å", "energy_meV_per_magnetic_atom": -0.3}, {"order": "spins opposed in none of the Fe–Pu pairs at 3.27 Å, all of the Fe–Fe pairs at 4.94 Å and none at 5.05 Å", "energy_meV_per_magnetic_atom": -0.3}, {"order": "parallel spins", "energy_meV_per_magnetic_atom": 0}, {"order": "spins opposed in all of the Fe–Pu pairs at 3.27 Å, all of the Fe–Fe pairs at 4.94 Å and all at 5.05 Å", "energy_meV_per_magnetic_atom": 41}, {"order": "Fe opposed to Pu (spins opposed in all of the Fe–Pu pairs at 3.27 Å, none of the Fe–Fe pairs at 4.94 Å and none at 5.05 Å)", "energy_meV_per_magnetic_atom": 42}]}, "ground_state": {"method": "r²SCAN", "program": "dft", "energy_above_hull_meV_per_atom": 114}, "notes_on_the_results": {"notes": ["By their coarse meshes of k-points, the list's energies can be several meV off.", "The magnetic order is undecided, since the lowest states are too close to rank with confidence. One of them has opposed spins and no net moment, and the values are for another.", "No state is clearly lower than this one, of those found from 14 collinear starts. The list's distances and energies, per Fe or Pu atom, are from rougher runs with fewer k-points, on the structure relaxed from parallel spins. With the full k-points, and relaxed only where that promised a gain, the best other state lies 0.2 meV per Fe or Pu atom lower. That is so slight that parallel spins are shown by convention. The gap depends on the order: in r²SCAN and on the same k-points, another state, with opposed spins and no net moment, has a gap that is 0.15 eV wider. In the rougher runs, an opposed order at −0.3 meV per Fe or Pu atom has a gap in r²SCAN that is 0.26 eV wider than parallel spins'. The list leaves out further states, from −0.2 up."]}}